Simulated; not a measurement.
{"material": "amorphous In₆₆Zn₁₆Ga₁₁Sn₇ oxide", "nominal_atomic_percent": {"Ga": 4.48, "In": 26.88, "O": 59.27, "Sn": 2.85, "Zn": 6.52}, "how_its_cells_were_made": "The learned potential PET-MAD-S 1.6 cooled 6 melts of about 100 atoms (starting temperature 3000 to 3500 K) at 67 to 210 K/ps, with its pressure corrected to DFT's, to 45% of their starting temperature, and then to 300 K in a few ps. VASP, in r²SCAN+rVV10 without spin, then relaxed each glass's atoms and volume at 0 K. Springs kept the hot anions from pairing. So fast a quench leaves more disorder than a real glass has, and the composition may really crystallise or unmix.", "cells": 6, "density": {"method": "The volume that VASP's r²SCAN+rVV10 gave after the learned potential's quench.", "known_error": "It was 4% from the measured density (root mean square) in 45 oxide glasses and dense films.", "g_per_cm3": 6.56}, "thermal_conductivity": {"method": "Calculated by the harmonic theory of Allen and Feldman, in r²SCAN+rVV10 without spin, by our plane-wave PAW DFT code. That relaxed each cell's atoms again at its volume, to 0.003 eV/Å, and found its force constants by perturbation theory, at 500 eV and Γ. They were interpolated to 4×4×4 wavevectors, with the long-ranged forces of the Born charges. A mode's diffusivity sums its couplings to the others by the heat flux, and we gave that sum's delta function a Gaussian's standard deviation of 0.95 to 1 meV, which is four spacings of the lower half of the modes. The modes have Bose–Einstein statistics, and the structure is frozen at every temperature. Anharmonicity, the long free paths of sound waves, any electrons' heat and a film's interfaces are left out.", "known_error": "It usually reads low, and it failed its check on films. For about 55 bulk oxide glasses at room temperature, it gave a median 0.8 of the measured value, and 0.65 to 1.1 for eight in ten. About a quarter of those were measured as diffusivities, which we multiplied by our own heat capacities. For 19 oxide and nitride films the median was 0.8 too, but that range was 0.5 to 1.6, and it predicted the changes between one laboratory's films no better than assuming none. In–Zn and In–Ga–Zn oxides read 0.45 to 0.75, and no oxide of Hf or Zr could be checked. Other temperatures are nearly unchecked, and the cold values can be much lower still, as Si₃N₄'s was at 100 K.", "numerical_tests": "In tests on three to fourteen oxide cells each, other k-points, a higher cutoff or HSE06 moved the value at 300 K by under 2%. Twice the atoms moved Al₂O₃'s by 2%, and SiO₂'s by −1 ± 8%. VASP's force constants, with our own sum, agreed within 3% in two cells.", "cautions": ["Some of these results are doubtful; see the notes after them."], "at_300_k_w_per_m_k": 0.795, "its_standard_error_over_the_cells": 0.008, "by_cell_at_300_k_w_per_m_k": {"1": 0.79, "2": 0.797, "3": 0.794, "4": 0.813, "5": 0.815, "6": 0.761}, "thermal_diffusivity_at_300_k_mm2_per_s": 0.314, "by_temperature_w_per_m_k": {"100 K": 0.452, "150 K": 0.591, "200 K": 0.686, "250 K": 0.751, "300 K": 0.795, "400 K": 0.848, "500 K": 0.877, "600 K": 0.893}, "notes_on_the_results": {"cautions": ["In cell 4, the Bragg reflections are near or over our limit for a glass, so there may be some crystalline order."]}}, "minimum_thermal_conductivity": {"method": "Cahill and Pohl's formula, for comparison, with the speeds of sound from Voigt's averages of VASP's r²SCAN+rVV10 elastic constants. For those a learned potential proposed how the ions follow a strain.", "known_error": "For about 75 oxides and nitrides, the value at 300 K was a median 1.0 times the measured one, and 0.7 to 1.6 for eight in ten. Such cells' Young's moduli average about a fifth under the measured ones, so the speeds are probably a tenth low.", "longitudinal_and_transverse_speeds_km_per_s": [5.09, 2.55], "at_300_k_w_per_m_k": 0.92, "at_high_temperature_w_per_m_k": 1.0}, "thermodynamics": {"method": "Our harmonic sums over the same r²SCAN+rVV10 modes of our DFT code, at constant volume.", "known_error": "They weren't checked against measurements. They leave out anharmonicity, expansion, the glass transition and the configurational entropy.", "heat_capacity_j_per_g_k": {"100 K": 0.175, "150 K": 0.253, "200 K": 0.312, "250 K": 0.355, "300 K": 0.386, "400 K": 0.423, "500 K": 0.444, "600 K": 0.456}, "vibrational_entropy_at_300_k_j_per_k_and_mole_of_atoms": 22.1, "zero_point_energy_mev_per_atom": 61.2}, "vibrations": {"method": "Our sums over the same harmonic r²SCAN+rVV10 modes and Allen–Feldman diffusivities of our DFT code, with the cells pooled. A participation ratio is 1 where all atoms share a mode's energy equally.", "known_error": "They weren't checked against measurements. In four cells of various glasses, VASP's wavenumbers agreed within about 5 cm⁻¹ (root mean square). So small a cell describes the lowest band poorly, and overstates a localised mode's participation ratio.", "columns": ["per cent of the modes", "their mean diffusivity in mm²/s", "per cent of the conductivity at 300 K", "their mean participation ratio at Γ", "per cent of the infrared intensity at Γ, by the Born charges of every cell"], "by_wavenumber_per_cm": {"0 to 50": [1.8, 0.883, 6.3, 0.18, 0.2], "50 to 100": [9.7, 0.463, 17.8, 0.28, 1.3], "100 to 150": [12.6, 0.406, 20.0, 0.32, 2.4], "150 to 200": [10.1, 0.373, 14.3, 0.36, 4.5], "200 to 250": [8.6, 0.271, 8.5, 0.38, 5.1], "250 to 300": [7.4, 0.194, 5.0, 0.33, 9.3], "300 to 350": [6.4, 0.209, 4.4, 0.28, 11.4], "350 to 400": [6.4, 0.245, 4.8, 0.24, 15.3], "400 to 450": [6.5, 0.272, 5.1, 0.27, 16.4], "450 to 500": [6.5, 0.267, 4.7, 0.27, 11.8], "500 to 550": [6.6, 0.239, 3.8, 0.25, 8.2], "550 to 600": [6.2, 0.199, 2.7, 0.22, 5.0], "600 to 650": [5.2, 0.165, 1.7, 0.17, 4.1], "650 to 700": [3.9, 0.1, 0.7, 0.1, 3.0], "700 to 750": [1.6, 0.035, 0.1, 0.05, 1.3], "750 to 800": [0.6, 0.017, 0.0, 0.02, 0.6]}}, "dielectric_response": {"method": "Perturbation theory in r²SCAN+rVV10 by our DFT code, on a shifted 2×2×2 mesh, with the ions' part from the harmonic modes at Γ. One soft mode can dominate that part in a cell, so these are medians over every cell.", "known_error": "These weren't themselves checked against measurements. In 356 oxide cells both constants were a median 2% above those of a method in VASP, whose static constant erred by about 25% against measured oxides. That one was 1.6 to 1.8 times too high for five of nine films with much La or Zr, and only 0.4 to 0.6 of the four highest measured constants, those of Nb₂O₅, SrTa₂O₆, LaLuO₃ and a bismuth borate.", "electronic_dielectric_constant": 4.43, "static_dielectric_constant": 15.1, "mean_born_charges_e": {"Ga": 2.93, "In": 3.25, "O": -2.13, "Sn": 3.95, "Zn": 2.17}}, "notes_on_the_results": {"remarks": ["1 of the 6 melts showed Bragg peaks at first, and ended amorphous only when cooled again, faster."]}, "run_times": ["r²SCAN+rVV10 relaxation, perturbation theory with a field and Allen–Feldman sums in our DFT code, 6 runs (96 to 103 atoms): 560 to 690 s each on 16 vCPUs (AMD EPYC)."]}